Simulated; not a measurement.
{"formula": "AuSnAsTe3", "space_group": "P2_1/m", "property": "refractive index and optical absorption", "method": {"name": "r²SCAN+rVV10 by independent particles, moved to HSE06's gap, without excitons, local fields, phonons or spin–orbit coupling", "program": "dft", "known_error": "In our tests on 54 crystals with direct gaps over 1.2 eV, it missed the refractive index measured below the gap by 3% on average, while Abbe numbers were about a quarter too high, and absorption near the edge was often only half the measured."}, "notes": ["If p, d or f levels of Au and Te form a band edge, spin–orbit coupling mixes them, which can brighten a weak or forbidden transition, though not one that parity forbids, and can shrink the spread between polarisations.", "Coordinates of k are in the reciprocal axes of the conventional cell.", "The remaining notes are on the crystal's structure and ground state.", "Without spin–orbit coupling, a narrow gap in r²SCAN+rVV10 of a compound of Sb, Te, Hg or Tl can be too wide as well as too narrow."], "caution": "Some of these results are doubtful; see the notes after them.", "structure": {"cell": {"a": 8.298, "b": 4.202, "c": 9.796, "beta": 101.61}, "sites": [["Au", "2e", 0.0708, 0.25, 0.0912], ["Sn", "2e", 0.186, 0.25, 0.8017], ["As", "2e", 0.6679, 0.25, 0.6234], ["Te", "2e", 0.0972, 0.25, 0.3713], ["Te", "2e", 0.5768, 0.25, 0.3478], ["Te", "2e", 0.71, 0.25, 0.9663]], "relaxed_in": "r²SCAN+rVV10", "starting_structure": "a calculated one from the Alexandria database"}, "values": {"refractive_index_at_long_wavelengths": 5.52, "electronic_permittivity": 30.5, "refractive_index_at_589_nm": 4.41, "refractive_index_at_589_nm_by_polarisation": {"along b": 4.63, "nearly perpendicular to the bc plane": 4.03, "at 4° from c": 4.99}, "birefringence_at_long_wavelengths": 1.497, "birefringence_at_589_nm": 0.964, "abbe_number": null, "onset_of_direct_absorption_at_1_per_μm_eV": 1.04, "onset_above_band_gap_eV": 0.44, "onset_of_direct_absorption_at_10_per_μm_eV": 1.14, "direct_absorption_at_589_nm_per_μm": 89, "efficiency_of_an_ideal_solar_cell_0.5_μm_thick_by_direct_absorption_percent": 14.6}, "ground_state": {"method": "r²SCAN+rVV10", "program": "dft", "energy_above_hull_meV_per_atom": 97, "magnetic_order": "none"}, "notes_on_the_results": {"notes": ["Every transition is moved up by 0.27 eV, which makes the least direct gap 0.86 eV, as in HSE06. The band gap in HSE06 is 0.60 eV, and without phonons nothing is absorbed between the two.", "The transition across r²SCAN+rVV10's least direct gap, at a point near k = (0.43, 0, −0.5), is weak: its Kane energy 2|p|²/m is 1.00 eV, as a mean over polarisations. The first transition at that point whose mean Kane energy is 1 eV or more lies 0.48 eV higher.", "Some polarisation reaches 1 per μm at 0.86 eV, and at 1.05 eV all of them do, a spread of 0.19 eV. The first polarisation lies at 9° from c and the last at 45° from c, 54° apart. In between, the strongest absorption falls back to 1.8 per μm, at 1.01 eV.", "Up to 8 eV, the mean ε₂, smoothed by 0.1 eV, has a peak of 50 at 1.7 eV.", "Light of 589 nm lies above the direct gap, so the index there is the real part of a complex one, which we haven't tested and which can change fast with the wavelength. The mean index doesn't rise from 656 nm to 486, where it is 5.40 and 3.82, so it has no Abbe number.", "Sunlight (AM1.5G) offers 62.2 mA/cm² above the band gap of 0.60 eV, of which a film 500 nm thick on a mirror, with no reflection at its front, absorbs 48.7 by direct transitions. With only the radiative loss of a perfect absorber with that gap, a film's efficiency would be 14.6%.", "Spin–orbit coupling, which is left out, narrows the least direct gap by 0.10 eV, and may move the onsets by as much.", "The onsets share the error of HSE06's gap. In our tests on 27 semiconductors to which it gave under 1 eV, HSE06 missed the measured gap by 0.2 eV on average."]}, "run_times": {"this_property": ["HSE06 single point with band energies (12 atoms, 48 k-points, bands at 13 k-points): 63 s on 16 vCPUs (Intel Xeon).", "r²SCAN+rVV10 single point with independent-particle optics (12 atoms, 100 k-points, 50-point k-mesh for the optics, 156 bands, k·p interpolation between the k-points): 15 s on 16 vCPUs (AMD EPYC).", "r²SCAN+rVV10 single point with independent-particle optics (12 atoms, 100 k-points, 1 k-point for the optics, 19 empty bands): 33 s on 16 vCPUs (Intel Xeon).", "Together these used 30 vCPU-minutes."]}}